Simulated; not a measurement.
{"formula": "BaCu2SnS4", "space_group": "P3_121", "property": "point defect", "of": {"defect": "Ho on Cu's site"}, "method": {"name": "r²SCAN supercell at one k-point, searched from several starting structures in PBEsol, corrected for its size, and set against HSE06's band edges, with the 4f electrons of Ho held in the core, as many as Ho³⁺ has", "program": "VASP 6.6.1, with our DFT code for the band edges and the permittivity, and pydefect 0.10.1 for the correction", "known_error": "This sort of defect wasn't checked systematically, but donors' levels deeper than 0.1 eV were 0.4 eV from measured ones on average, and anion vacancies' 0.6 eV; any level at which the 4f shell of Ho gains or loses an electron is missing, and so is any charge that needs one; formation energies were 0.5 eV off for Schottky and Frenkel pairs, nearly all in halides, and a like calculation of neutral oxygen vacancies was 0.8 eV off."}, "notes": ["Charges from +2 to −4 were calculated, in a supercell of 72 atoms whose images lie 11.1 Å apart. There, at one mean-value k-point, away from Γ, VASP relaxed 32 defect structures with PBEsol, and then, with r²SCAN, the best at each charge that the defect held. A relaxation stops, often at its first step in the second functional, once it is predicted to gain under 4 meV more in the first or 8 meV in the second, and that gain is counted. One that runs out of steps may have up to 50 meV left. The size correction (after Kumagai and Oba) uses a static permittivity of 11.2 to 11.8 by axis.", "The remaining notes are on the crystal's structure and ground state.", "r²SCAN puts Cu's and Ag's filled d levels too high, so such a compound's gap is typically 0.6 to 1.1 eV too narrow, and can close."], "caution": "Some of these results are doubtful; see the notes after them.", "values": {"host_band_gap_eV": 1.6, "stable_charges": [2, 0, -2], "further_charges_may_be_stable": true, "transition_levels": [{"charges": "+2/0", "above_valence_band_eV": 0.92, "below_conduction_band_eV": 0.68}, {"charges": "0/-2", "above_valence_band_eV": 1.51, "below_conduction_band_eV": 0.09}], "formation_energy_with_fermi_level_at_valence_band_top_eV": {"+2": 1.28, "+1": 2.57, "0": 3.12, "-1": 4.66, "-2": 6.13, "-3": 8.58}, "formation_energy_with_fermi_level_in_mid_gap_eV": 2.88, "growth_for_these_energies": {"favours_the_defect": "most", "chemical_potentials_from_elements_at_0_K_eV": {"Ho": -5.42, "Cu": -0.22}, "in_equilibrium_with": ["solid SnS from the Materials Project", "solid BaHoCuS₃ (structure by analogy)"]}, "capture_of_a_carrier": {"charge_before": 1, "captures": "electron", "zero_phonon_line_eV": 1.05, "relaxation_energy_eV": 1.16, "mean_phonon_energy_meV": 11, "huang_rhys_factor": 101.1, "classical_barrier_to_nonradiative_capture_eV": 0.0, "emission_peak_if_radiative_eV": null, "emission_width_at_300_K_eV": null}}, "structure": {"cell": {"a": 6.389, "c": 15.718}, "sites": [["Ba", "3a", 0.4261, 0, "1/3"], ["Cu", "6c", 0.0635, 0.4321, 0.4214], ["Sn", "3b", 0.2945, 0, "5/6"], ["S", "6c", 0.0601, 0.5582, 0.0469], ["S", "6c", 0.1124, 0.7653, 0.502]], "relaxed_in": "r²SCAN", "starting_structure": "a calculated one from the Materials Project"}, "ground_state": {"method": "r²SCAN", "program": "our DFT code", "energy_above_hull_meV_per_atom": 0, "magnetic_order": "none"}, "notes_on_the_results": {"notes": ["Aligned by the mean electrostatic potential, HSE06's valence-band top lies 0.64 eV below r²SCAN's, and its conduction-band bottom 0.19 eV above r²SCAN's, whose gap is 0.77 eV with the supercell's settings. These values leave out spin–orbit coupling, which narrows the ground state's gap by 0.02 eV. Unless it is said below, a deep level stays put while those edges move, so its depth changes by that edge's shift.", "The level (+2/0) takes more than one electron at once (negative U), and there the charge +1 lies 0.37 eV higher. The level (0/−2) takes more than one electron at once, but there the charge −1 lies 0.03 eV higher, so near that a negative U isn't shown.", "At a charge of +2, it has 5 S at 2.56 to 2.91 Å, where Cu had 4 S at 2.31 to 2.37 Å (of which 1 S is now 3.51 Å away), and lies 1.4 Å off the site. At a charge of 0, it has 5 S at 2.54 to 2.90 Å, where Cu had 4 S at 2.31 to 2.37 Å (of which 1 S is now 3.94 Å away), and lies 1.8 Å off the site, and one S atom has moved 0.8 Å off its site. At a charge of −2, it has 5 S at 2.54 to 2.82 Å, where Cu had 4 S at 2.31 to 2.37 Å (of which 1 S is now 3.50 Å away), and lies 1.5 Å off the site, and 2 S atoms have moved 1.1 Å off their sites.", "At a charge of +1 the defect can capture an electron from the conduction-band bottom, which frees 1.05 eV. The atoms then move, by 19.7 amu^½ Å in mass-weighted distance, and give 1.16 eV to phonons, which is more than that, so it gives off no light. Of that relaxation, 0.05 eV is the correction for the cell's size, mostly for the ions' polarisation beyond it. The motion and its forces are only those within the cell. By the forces that set off that motion, the phonons' mean energy is 11 meV, and so the Huang–Rhys factor is 101. The two states' parabolas cross 0.00 eV up, which is the classical barrier to capture without light. Any error in HSE06's gap passes into these energies. This capture is at the level (+1/0), 0.55 eV above the valence-band top and 1.05 eV below the conduction-band bottom. That isn't among the levels above, since the state at a charge of +1 misses being stable by 0.37 eV where it comes nearest. In that state, with one unpaired electron and 54% of the atoms' spin on one Sn and two S, it has 4 S at 2.51 to 2.66 Å, where Cu had 4 S at 2.31 to 2.37 Å, and lies 0.4 Å off the site. Stiff modes rule the phonons' mean energy, so the Huang–Rhys factor is a lower bound. This isn't the light of a transition within Ho's own d or f shells, which wasn't calculated. In our tests in GaN, this method's emission peaks were 0.15 to 0.9 eV too low.", "The 4f electrons of Ho are held in the core, so any band edge, level or trapping that they would bring is left out. That near the conduction-band bottom, and at so high a charge, (0/−2) may not lie in the gap at all, given the error of the correction for the cell's size.", "These further numbers aren't settled. At a charge of +1 the search for a trapped electron found one that is bound by 0.73 eV, but only 21% of it lies on its leading atom. The distortion that traps the electron costs 0.38 eV, so that its light would peak at 0.49 eV.", "With the Fermi level at the valence-band top, the formation energy is 10.39 eV at a charge of −4. By these runs that charge is never stable, and in a larger cell the defect may not keep it.", "At a charge of −3, where it isn't stable, the last carriers may be the band's own, which only so small a cell holds near the defect. The level (0/−2) lies inside r²SCAN's own conduction band, and would leave the gap if it moved with that edge to HSE06's. Only the nearest neighbours are listed, so longer bonds may be left out."]}, "run_times": {"this_property": ["Our DFT code, HSE06 single point with band energies (24 atoms, 36 k-points, bands at 1 k-point): 5.0 min on 16 vCPUs (AMD EPYC).", "Our DFT code, r²SCAN single point with band energies (24 atoms, 50 k-points, bands at 4 k-points): 34 s on 4 vCPUs (AMD EPYC).", "Our DFT code, r²SCAN DFPT Γ-point phonons, permittivity and Born charges with their ground state (24 atoms, 72 k-points, further k-points of its own for the field's response): 6.9 min on 16 vCPUs (Intel Xeon 6975P-C).", "pydefect, finite-size charge corrections, 51 runs: 2 to 6 s each on 4 vCPUs, summing to 2.5 min.", "Its runs, timed or not, include those on the perfect crystal, and any on an element, but not those behind its hull of competing phases."]}}